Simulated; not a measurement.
{"formula": "Zn3(OH)2F4", "space_group": "Pnnm", "property": "relaxed structure and formation energy", "method": {"name": "r²SCAN", "program": "dft", "known_error": "On oxides and halides in our tests, it missed measured formation enthalpies by 0.07 eV per atom and volumes by 1% on average. Its competing phases and elements may have used any of our builds. Put on one zero, their energies agreed within 0.13 meV per atom in nine of ten, but about one magnetic run in fifty ended in another state."}, "notes": ["The hull is built from a list of measured and predicted phases of these elements, in the same method. Most of those were relaxed by a learned potential and then loosely by DFT, which in a few left the potential's cell as it was.", "A label such as Zn1 counts that element's sites, in the structure's order.", "The formation energy is relative to hcp Zn, O₂ molecules, H₂ molecules and F₂ molecules.", "The gap in r²SCAN is typically 20 to 30% too narrow, by our tests."], "caution": "Some of these results are doubtful; see the notes after them.", "structure": {"cell": {"a": 4.63, "b": 5.325, "c": 8.856}, "sites": [["Zn", "2a", 0, 0, 0], ["Zn", "4f", 0, 0.5, 0.1777], ["O", "4g", 0.2049, 0.3238, 0], ["H", "4g", 0.4118, 0.2987, 0], ["F", "8h", 0.2376, 0.3246, 0.3363]], "relaxed_in": "r²SCAN", "before_relaxation": {"source": "a guess, made by putting other elements into another crystal's structure, and relaxing or resizing it with learned potentials", "space_group": "P2_1/c", "cell": {"a": 5.306, "b": 4.66, "c": 10.303, "beta": 120.84}, "sites": [["Zn", "2a", 0, 0, 0], ["Zn", "4e", 0.3219, 0.013, 0.8226], ["O", "4e", 0.3179, 0.7038, 0.4936], ["H", "4e", 0.2807, 0.5917, 0.9805], ["F", "4e", 0.0186, 0.2186, 0.3413], ["F", "4e", 0.3432, 0.2425, 0.1695]]}}, "values": {"formation_energy_eV_per_atom": -2.022, "energy_above_hull_meV_per_atom": 4, "cohesive_energy_eV_per_atom": 3.68, "band_gap_eV": 3.83, "gap_is_direct": false, "least_direct_gap_eV": 3.9, "density_g_per_cm3": 4.66, "volume_Å3_per_atom": 9.92, "magnetic_order": "none", "dimensions_of_bonding": 3, "is_polar": false, "nearest_neighbours_Å": {"O–H": 0.97, "Zn–O": 1.97, "Zn–F": 2.01}, "neighbours": {"Zn1": "2 O at 1.97 Å and 4 F at 2.11 Å [ZnO₂F₄ octahedron, angles 84 to 96°]", "Zn2": "4 F (2 at 2.01 and 2 at 2.12 Å) and 2 O at 2.06 Å [ZnF₄O₂ octahedron, angles 81 to 96°]", "O": "1 H at 0.97 Å and 3 Zn (1 at 1.97 and 2 at 2.06 Å)", "H": "1 O at 0.97 Å, facing 2 F at 2.19 Å (O–H···F 136°)", "F": "3 Zn (1 at 2.01, 1 at 2.11 and 1 at 2.12 Å)"}, "shortest_distances_of_other_pairs_Å": {"Zn–Zn": 3.09}, "lowest_mixture_of_other_formulas": [{"formula": "Zn(OH)F", "space_group": "P2_12_12_1", "share_of_atoms": 0.727, "formation_energy_eV_per_atom": -1.815, "structure_is_by_analogy": true}, {"formula": "ZnF2", "space_group": "P4_2/mnm", "share_of_atoms": 0.273, "formation_energy_eV_per_atom": -2.591, "structure_is_from": "the Materials Project"}], "energy_above_that_mixture_meV_per_atom": 4}, "notes_on_the_results": {"notes": ["DFT reaches this structure both by itself and after a learned potential has taken the relaxation's first steps. No distortion of lower symmetry was looked for, except any that an order of spins or orbitals brings, so the crystal may be unstable against one.", "The crystal's relaxation began in space group P2_1/c with 22 atoms in the primitive cell, and ended within 0.03 Å of the higher symmetry of space group Pnnm.", "Through its 2 O and 4 F, Zn1 shares edges with 4 Zn, and corners with 4 Zn (Zn–F–Zn 126°). Through its 2 O and 4 F, Zn2 shares edges with 3 Zn, and corners with 6 Zn (Zn–F–Zn 126 to 131°).", "The Zn(OH)F in the mixture lies 25 meV per atom below a measured form, which is in space group Pnma (COD 9014902).", "Another structure of this formula, one built by analogy with a form of Cu₃O₂H₂F₄, in space group P2_1/c, is level with the crystal, and has nearly the same volume.", "No moments survive from a start with parallel spins.", "The band gap is indirect, from the zone-boundary point k = (0.5, 0.5, 0.5) to Γ. The least direct gap lies at Γ. Here k is in the reciprocal axes of the conventional cell."]}, "run_times": {"relaxation_and_ground_state": ["The learned potential PET-MAD, first guess at the structure, which DFT may not use (22 atoms): 11 s on 4 vCPUs (Intel Xeon).", "r²SCAN single point, 2 runs (22 atoms, 48 k-points, spin-polarised): 24 s each on 4 vCPUs (Intel Xeon).", "r²SCAN relaxation, 6 runs (22 atoms): from 7 s (48 k-points, 2 steps) to 19 s (48 k-points, 8 steps) on 16 vCPUs (Intel Xeon), summing to 64 s.", "r²SCAN single point with band energies (22 atoms, 48 k-points, bands at 113 k-points): 10 s on 16 vCPUs (Intel Xeon).", "r²SCAN single point with band energies (22 atoms, 48 k-points, bands at 26 k-points): 18 s on 4 vCPUs (Intel Xeon).", "Together these used 25 vCPU-minutes."]}}